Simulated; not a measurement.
{"formula": "Ba2Pt2GaSn3", "space_group": "Cm", "property": "electric field gradients and quadrupole couplings", "method": {"name": "r²SCAN", "program": "dft", "known_error": "These runs use's own PAW data, which differ from the ground state's."}, "notes": ["The gradients are for atoms at rest. Vzz is the tensor's principal value of largest size. A coupling is the size of eQVzz/h, for the isotope's tabulated quadrupole moment Q (Stone, IAEA, INDC(NDS)-0833, 2021). A site's number counts its element's sites in the structure's order.", "Spin–orbit coupling is left out, which can move the gradients at and beside Pt and Sn. In our tests it moved some heavy elements' by next to nothing, and Bi's in Bi₂Se₃ by over half."], "caution": "Some of these results are doubtful; see the notes after them.", "values": {"sites": {"Ba1": {"Vzz_1e21_V_per_m2": -10.8, "asymmetry": 0.88, "isotope": "137Ba", "quadrupole_coupling_size_MHz": 61.8, "highest_NQR_line_MHz": 34.6}, "Ba2": {"Vzz_1e21_V_per_m2": 10.3, "asymmetry": 0.86, "isotope": "137Ba", "quadrupole_coupling_size_MHz": 58.8, "highest_NQR_line_MHz": 32.8}, "Pt1": {"Vzz_1e21_V_per_m2": 11.5, "asymmetry": 0.8, "Vzz_axis": "at 71° to its shortest bond (to Ga)"}, "Pt2": {"Vzz_1e21_V_per_m2": 8.92, "asymmetry": 0.92, "Vzz_axis": "at 50° to its shortest bond (to Ga)"}, "Ga": {"Vzz_1e21_V_per_m2": 7.85, "asymmetry": 0.04, "isotope": "69Ga", "quadrupole_coupling_size_MHz": 32.5, "highest_NQR_line_MHz": 16.2}, "Sn1": {"Vzz_1e21_V_per_m2": 10.5, "asymmetry": 0.01}, "Sn2": {"Vzz_1e21_V_per_m2": -3.4, "asymmetry": 0.9}, "Sn3": {"Vzz_1e21_V_per_m2": 7.0, "asymmetry": 0.21}}}, "structure": {"cell": {"a": 12.766, "b": 4.385, "c": 7.606, "beta": 90.57}, "sites": [["Ba", "2a", 0, 0, 0], ["Ba", "2a", 0.1088, 0, 0.511], ["Pt", "2a", 0.2662, 0, 0.9826], ["Pt", "2a", 0.8291, 0, 0.4973], ["Ga", "2a", 0.7343, 0, 0.8005], ["Sn", "2a", 0.3811, 0, 0.2949], ["Sn", "2a", 0.3907, 0, 0.6939], ["Sn", "2a", 0.7105, 0, 0.1846]], "relaxed_in": "r²SCAN", "starting_structure": "a calculated one from the Open Quantum Materials Database"}, "ground_state": {"method": "r²SCAN", "program": "dft", "energy_above_hull_meV_per_atom": 17, "magnetic_order": "none"}, "notes_on_the_results": {"notes": ["By Löwdin's projections in the DFT code, Pt1's d orbitals hold 9.05 electrons, and dxy + dx²−y² − (dxz + dyz)/2 − dz² is −0.10, with z along the axis of Vzz; Pt2's d orbitals hold 9.06 electrons, and dxy + dx²−y² − (dxz + dyz)/2 − dz² is −0.12, with z along the axis of Vzz. These counts move charge from anions to cations, so they compare only between sites with like neighbours, and to about 0.03 electron. A positive imbalance makes Vzz more positive, but uneven p orbitals, which aren't counted, often outweigh it.", "The gradient at Pt1 and Pt2 is what is left of large parts that cancel.", "At Ba1, Ba2, Ga, Sn1, Sn2 and Sn3, a coarser mesh of k-points may change the gradient by up to a quarter, or by 0.04 × 10²¹ V/m² where it is small.", "We haven't compared a gradient at Pt1 and Pt2 with measurement, so the known error doesn't cover it.", "Where the asymmetry is near 1, Vzz's sign and axis say little."]}, "run_times": {"this_property": ["r²SCAN single point with electric field gradients (8 atoms, 1,920 k-points): 99 s on 16 vCPUs (Intel Xeon).", "r²SCAN single point with electric field gradients on a coarser k-mesh as a check (8 atoms, 900 k-points): 1.9 min on 4 vCPUs (Intel Xeon).", "r²SCAN single point (8 atoms, 432 k-points): 22 s on 16 vCPUs (AMD EPYC).", "Together these used 40 vCPU-minutes."]}}